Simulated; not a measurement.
{"formula": "MgPtCuZn", "space_group": "F-43m", "property": "plasma frequency and Fermi velocity", "method": {"name": "r²SCAN", "program": "The DFT code and BoltzTraP2 26.3.1", "known_error": "In our tests on 28 metals, its plasma frequencies missed the measured ones by 13% in the median and were mostly too high, most of all in the magnets Fe and FeSn, at 1.7 and 2.6 times the measured."}, "notes": ["BoltzTraP2 interpolated the bands from 120 irreducible k-points. The sums over the Fermi surface are at 300 K, without spin–orbit coupling. The plasma frequency is Drude's, unscreened. All electrons are taken to have one mean free path λ, which isn't calculated. Correlations that make electrons heavier are left out."], "structure": {"cell": {"a": 6.11}, "sites": [["Mg", "4a", 0, 0, 0], ["Pt", "4c", 0.25, 0.25, 0.25], ["Cu", "4d", 0.75, 0.75, 0.75], ["Zn", "4b", 0.5, 0.5, 0.5]], "relaxed_in": "r²SCAN", "starting_structure": "a calculated one from the Open Quantum Materials Database"}, "values": {"plasma_frequency_eV": 8.19, "rms_fermi_velocity_1e5_m_per_s": 11.1, "resistivity_times_mean_free_path_1e-16_ohm_m2": 8.26}, "ground_state": {"method": "r²SCAN", "program": "dft", "energy_above_hull_meV_per_atom": 61, "magnetic_order": "none"}, "notes_on_the_results": {"notes": ["On their own k-mesh, these sums have 0.30 states per eV and atom at the Fermi level."]}, "run_times": {"this_property": ["r²SCAN single point with band energies, 3 runs (4 atoms, 9×9×9 k-mesh): from 10 s (bands at 120 k-points) to 12 s (bands at 56 k-points) on 4 vCPUs, summing to 33 s.", "BoltzTraP2, band interpolation and Boltzmann transport, 2 runs (4 atoms, 3 bands): 7 s (56 irreducible k-points) and 8 s (120 irreducible k-points) on 4 vCPUs (Intel Xeon).", "Together these used 3.2 vCPU-minutes."]}}